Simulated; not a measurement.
{"formula": "BaThV2O8", "space_group": "P-3m1", "property": "effective masses", "method": {"name": "r²SCAN without spin–orbit coupling or phonons, as the bare bands' conductivity masses, averaged over each edge's carriers at 300 K", "program": "The DFT code and BoltzTraP2 26.3.1"}, "notes": ["A carrier's mass is the harmonic mean over directions.", "The distance to the next band is the least at one k-point, among the states within 0.1 eV of the edge.", "In reality an actinide's 5f bands are much changed by spin–orbit coupling and by correlation, which are left out, so the figures for any edge that is made of them are only a rough guide.", "The remaining notes are on the crystal's structure and ground state.", "In our tests on thirteen oxides of pentavalent V, the gap in r²SCAN was from 13% narrower than the measured one to 30% wider, and more often wider."], "caution": "Some of these results are doubtful; see the notes after them.", "values": {"electron_mass_mₑ": 2.5, "electron_masses_by_direction_mₑ": {"in the ab plane": 1.9, "along c": 6.3}, "electron_density_of_states_mass_mₑ": 3.9, "effective_density_of_conduction_states_at_300_K_per_cm3": 1.9e+20, "conduction_bottom_at": "Γ", "distance_to_the_next_conduction_band_eV": 0.0, "hole_mass_mₑ": 3.1, "hole_masses_by_direction_mₑ": {"in the ab plane": 2.1, "along c": 38}, "hole_density_of_states_mass_mₑ": 5.6, "effective_density_of_valence_states_at_300_K_per_cm3": 3.4e+20, "valence_top_at": "Γ", "distance_to_the_next_valence_band_eV": 0.02}, "structure": {"cell": {"a": 5.767, "c": 7.666}, "sites": [["Ba", "1a", 0, 0, 0], ["Th", "1b", 0, 0, 0.5], ["V", "2d", "1/3", "2/3", 0.2241], ["O", "2d", "1/3", "2/3", 0.0104], ["O", "6i", 0.1692, 0.8308, 0.2973]], "relaxed_in": "r²SCAN", "starting_structure": "a calculated one from the Alexandria database"}, "ground_state": {"method": "r²SCAN", "program": "dft", "energy_above_hull_meV_per_atom": 56, "magnetic_order": "none"}, "notes_on_the_results": {"notes": ["Two bands meet at the conduction bottom, to within 5 meV.", "The remaining notes are on the crystal's structure and ground state.", "The crystal lies 56 meV per atom above another structure of this formula, one built by analogy with a form of BaThP₂O₈, in space group C2/c."], "on_the_method": {"known_error": "We have no test on bands as narrow as its holes', whose masses depend strongly on the functional, and whose real carriers often hop as small polarons."}}, "run_times": {"this_property": ["r²SCAN single point with band energies (12 atoms, 48 k-points, bands at 38 k-points): 18 s on 4 vCPUs (Intel Xeon).", "r²SCAN single point with band energies, 4 runs (12 atoms, 48 k-points): from 8 s (bands at 262 k-points) to 14 s (bands at 320 k-points) on 16 vCPUs (Intel Xeon), summing to 40 s.", "BoltzTraP2, band interpolation and Boltzmann transport (12 atoms, 10 bands, 492 irreducible k-points): 10 s on 4 vCPUs (AMD EPYC).", "Together these used 13 vCPU-minutes."]}}